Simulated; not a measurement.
{"step": "CH2CCH* → CHCCH* + H*", "face": "CoSi₂(111)", "about": "Part of a network of reactions for the thermal atomic layer deposition of CoSi2 on itself. The slab was cut from the crystal at rev-vdW-DF2's lattice (a = 5.349 Å), and is 10.7 Å thick, with its lowest 50% of atoms held and Si outermost. In rev-vdW-DF2 it had the lowest surface energy of 18 endings of 9 low-index faces that aren't polar, each in its smallest cell, at chemical potentials midway between those of the film's equilibria with its two neighbouring solids. In rev-vdW-DF2's tests of this slab with Cl, CO and an adatom, a finer k-mesh than the energies' moved an energy of adsorption by up to 0.02 eV (1.6%), a wider cell (where the site was the same) by 0.01 eV (1.2%), and more held layers by 0.09 eV (7.5%), where the percentages are of those energies' mean size.", "method": "Plane-wave PAW DFT in our DFT code. rev-vdW-DF2 made the structures and vibrations, from starts that learned potentials proposed, and r²SCAN+rVV10, optB88-vdW and RPBE are single points on those structures. optB88-vdW is close kin to rev-vdW-DF2, so their agreement shows little, and RPBE has no dispersion, so it binds large fragments too weakly. A star marks what is adsorbed. Each fragment is alone in its cell on a clean face, where a film that grows is crowded and rough. Energies are electronic, with no zero-point energy unless they say so. The slab is Co36Si72, with its lowest 54 atoms held, in a cell of 1.12 nm² by 27.5 Å, with a dipole correction. Its k-mesh is 2×2 shifted for structures and 3×3 shifted for energies, which are extrapolated from a Gaussian smearing of 0.2 eV. Each energy had a search for lower electronic states. rev-vdW-DF2's also tested for a magnet, and the other methods have spin only where it found one. Wavenumbers are with the slab held still, so by the reduced mass the stretch of a bond to one of its atoms is too low, by up to about half where that atom is much the lighter. Reactants and products are each at their lowest found, and apart, from runs that aren't among those timed here. Atoms count as bonded within 1.22 times the sum of their covalent radii plus 0.1 Å, and hollows of different stacking aren't told apart.", "search": "The learned potential PET-MAD began 18 scans and 40 guesses with the bonds half made, and refined the lowest, which it also tried at 24 other places. Another learned potential climbed from 32 copies of the lowest tops. DFT tried 4 of the lowest paths, and a lower one may exist. Moves between sites and conformers are taken to be faster than the step. One calculator jumped between all these structures, which is the likely cause of any warning on its trajectory's energy.", "known_errors": ["Against 15 barriers of small molecules on Ru, Rh, Ir and NiAl, derived from measurements (three are those of functionals that match molecular beams, one of them RPBE), the mean absolute error was 0.41 eV (46% of the mean size) in rev-vdW-DF2, 0.50 (55%) in r²SCAN+rVV10, 0.35 (39%) in optB88-vdW and 0.16 (18%) in RPBE. On average rev-vdW-DF2 put the 7 from the gas 0.56 eV (77%) too low, the 5 splittings on the surface 0.29 eV (31%) too low and the 3 recombinations 0.28 eV (22%) too high. In rev-vdW-DF2, 29 differences between them of over 0.2 eV (0.87 on average) were 58% off, and 86% had the right sign. So rev-vdW-DF2 missed our pass mark (0.2 eV and 25%, with differences under 50% off and 85% right in sign). RPBE met it. Trends between faces are barely tested. No measured case had a halogen, a precursor or a large ligand, or was on Mo or a silicide.", "A random 162 steps were searched again on PET-MAD alone, about three times as hard and from another seed. In rev-vdW-DF2 its top was over 0.1 eV lower (about 14% of a typical barrier) in 24, and that much higher in 11. Only 10 of the lower ones were converged saddles that lead to the products, and those were at most 0.5 eV lower.", "As a test of the program alone, VASP made r²SCAN+rVV10 single points on the same structures for 1099 steps of smaller fragments without spin. Its barriers differed from our DFT code's by a mean 0.004 eV (0.6% of their mean size), and by at most 0.03."], "outcome": "The top is a saddle that was converged on DFT's forces, with a negative curvature along its mode. DFT relaxations from its two sides gave the structures before and after it. Those could stop at 0.05 eV/Å, so either may be a shelf and no true minimum.", "top_above_the_reactants_eV": {"rev-vdW-DF2": 1.34, "r²SCAN+rVV10": 1.36, "optB88-vdW": 1.46, "RPBE": 1.36, "range": "0.12 eV, 9% of their mean size (0.12 eV without RPBE)"}, "reaction_energy_eV": {"rev-vdW-DF2": 0.45, "r²SCAN+rVV10": 0.26, "optB88-vdW": 0.5, "RPBE": 0.41, "range": "0.24 eV, 59% of their mean size (0.24 eV without RPBE)", "signs": "agree"}, "rates": {"about": "By transition-state theory, at kT/h over the highest in free energy of the top and the two sides, with no tunnelling, diffusion or count of equivalent paths. Where two fragments meet, a constant is per site, and is to be multiplied by both coverages. The adsorbate's atoms vibrate harmonically on a rigid slab, with imaginary modes and those under 50 cm⁻¹ raised to that, which understates the entropy of what is loosely bound.", "°C": [200, 300, 400], "forward": {"rev-vdW-DF2_zero_point_change_to_the_top_eV": -0.18, "rev-vdW-DF2_prefactor_over_the_top_at_300_°C_per_s": "1.1e+13", "log10_rate_constant_per_s": {"rev-vdW-DF2": [0.6, 2.9, 4.5], "r²SCAN+rVV10": [0.5, 2.7, 4.3], "optB88-vdW": [-0.7, 1.8, 3.5], "RPBE": [0.4, 2.7, 4.3], "range": [1.3, 1.1, 1.0], "range_without_RPBE": [1.3, 1.1, 1.0]}}, "backward": {"rev-vdW-DF2_zero_point_change_to_the_top_eV": -0.03, "rev-vdW-DF2_prefactor_over_the_top_at_300_°C_per_s": "2.7e+12", "log10_rate_constant_per_s": {"rev-vdW-DF2": [3.3, 4.9, 6.0], "r²SCAN+rVV10": [1.0, 3.0, 4.4], "optB88-vdW": [2.5, 4.2, 5.5], "RPBE": [2.5, 4.3, 5.5], "range": [2.3, 1.9, 1.6], "range_without_RPBE": [2.3, 1.9, 1.6]}}}, "in_rev-vdW-DF2": {"apart": {"CH2CCH*": "C to 1 Co and 1 Si (×2); C to 1 Si", "CHCCH*": "C to 1 Co and 1 Si (×2); C to 1 Si", "H*": "H to 1 Co and 1 Si"}, "along_the_path": {"before": {"eV_against_the_top_on_the_structures_mesh": -0.73, "parting_C4–H6_Å": 1.09, "bonded": "C to 1 Co and 1 Si (×2); C to 1 Co"}, "top": {"eV_against_the_top_on_the_structures_mesh": 0.0, "parting_C4–H6_Å": 1.61, "bonded": "C to 1 Co and 1 Si (×3); H to 1 Co"}, "after": {"eV_against_the_top_on_the_structures_mesh": -0.26, "parting_C4–H6_Å": 2.22, "bonded": "C to 1 Co and 1 Si (×3); H to 1 Co and 1 Si"}}, "at_the_top": {"bonds_to_the_slab_Å": {"C1–Si(s)": [1.88], "C1–Co(s)": [2.08], "C3–Si(s)": [1.9], "C3–Co(s)": [2.17], "C4–Si(s)": [1.92], "C4–Co(s)": [2.09], "H6–Co(s)": [1.53]}, "own_bonds_Å": {"C1–H2": 1.09, "C1–C3": 1.42, "C3–C4": 1.52, "C4–H5": 1.1}, "bader_charge_e": -2.14, "bader_charges_e": {"C1": -0.77, "H2": 0.06, "C3": -0.7, "C4": -0.72, "H5": 0.07, "H6": -0.07}, "work_function_eV": {"clean": 5.15, "with_it": 4.71}, "d_band_centre_of_the_bonded_atoms_when_clean_eV": -1.26, "largest_move_of_a_slab_atom_Å": 0.32, "wavenumbers_cm-1": "832i 241 374 397 403 501 556 591 629 716 806 914 1068 1104 1235 1825 2953 3029", "structure_Å": "C1 0.00 0.00 1.35; H2 0.05 0.86 2.03; C3 -1.19 -0.75 1.14; C4 -1.42 -2.25 1.16; H5 -1.65 -2.58 2.18; H6 -2.99 -2.51 0.95; Co(s) -0.68 0.53 -0.54; Si(s) 1.39 -0.48 0.18; Si(s) -2.75 -0.25 0.17; Co(s) -2.60 -2.52 -0.54; Si(s) -0.52 -3.56 0.07"}}, "run_times": ["a search for a fragment's poses with the learned potential PET-MAD (114 atoms): 717 s on 16 vCPUs (AMD EPYC).", "a search for a step's saddles with the learned potential PET-MAD (114 atoms): 839 s on 16 vCPUs (AMD EPYC).", "rev-vdW-DF2 search for a saddle and its ends in our DFT code, with the learned potential PET-MAD choosing the steps, 2 runs (114 atoms): 596 to 981 s each on 16 vCPUs (AMD EPYC).", "rev-vdW-DF2 relaxation of a slab in our DFT code (108 atoms): 32 s on 16 vCPUs (AMD EPYC).", "rev-vdW-DF2 single point on a slab in our DFT code, with a search for lower electronic states, 3 runs (108 to 114 atoms): 19 to 427 s each on 16 vCPUs (AMD EPYC).", "r²SCAN+rVV10 single point on a slab in our DFT code, with a search for lower electronic states, 2 runs (108 to 114 atoms): 115 to 161 s each on 16 vCPUs (AMD EPYC).", "optB88-vdW single point on a slab in our DFT code, with a search for lower electronic states, 2 runs (108 to 114 atoms): 45 to 103 s each on 16 vCPUs (AMD EPYC).", "RPBE single point on a slab in our DFT code, with a search for lower electronic states, 2 runs (108 to 114 atoms): 34 to 65 s each on 16 vCPUs (AMD EPYC).", "searches for saddles and their ends with a learned potential, and not DFT (114 atoms): 7 s on one shared H100.", "rev-vdW-DF2 force constants of an adsorbate by finite differences in our DFT code (114 atoms): 768 s on 16 vCPUs (AMD EPYC)."]}